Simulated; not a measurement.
{"series": "Guests making the same hops into vacancies of amorphous NbN, in which only the guest changes", "guest": "Zn", "host": "amorphous NbN", "what": "One Zn atom on a site of Nb, hopping into a vacancy of that site's element beside it. A real glass needn't diffuse by vacancies, which can close up, above all when it's warm.", "method": "Plane-wave PAW DFT in our DFT code, in neutral cells at the host's own lattice, with a Gaussian smearing of 0.1 eV and no vibrational terms. r²SCAN relaxed the atoms to about 0.025 eV/Å, and ran climbing-image elastic bands to 0.06, at the one k-point (¼, ¼, ¼) and without the program's default test that a top has only one unstable direction. Its energies are single points with a search for lower electronic states, on a shifted 2×2×2 mesh, with a smooth cutoff centred on 510 eV, and are extrapolated to no smearing. PBEsol and RPBE have the same structures, scaled to the host's volume in that functional, with no relaxation or search of their own, so a very low barrier can come out negative. They start from r²SCAN's state, or for a foreign guest from V to Ni afresh, with a moment on it.", "search": "The learned potential PET-MAD-S 1.6 tried 24 random vacancies, each with up to three of its nearest like atoms. 23 stayed open at both ends of a hop with a barrier, and each took its easiest such hop. r²SCAN ran 12 of them for the host's own atom, and these are among those that it confirmed. So they aren't a fair sample of all its sites, and probably favour that atom over a guest. A guest starts from that atom's band. The potential also relaxed three bowed paths for it, and r²SCAN ran the lowest that went another way, if that was about as low. Other neighbours' hops, and the vacancy's way back round the guest, weren't tried.", "definitions": "The substitution energy is that of exchanging a host atom for the guest, with both elements as reservoirs. It and the binding count from any lower state to which the host relaxed once its atom was put back (host_settled_by_eV). A vacancy's formation energy is against its own element too. The binding is positive where the guest makes the vacancy cheaper to form. The barrier is the path's top over its start. The activation over the host's own atom is the guest's barrier, less that atom's on the same hop and less the binding. An element's reference is its crystal, relaxed in each functional: hexagonal close-packed Zn; body-centred cubic Nb. A rate is (kT/h) exp(−barrier/kT), with that prefactor assumed, for a guest that is already at the start. It ignores the hop back, and so is no rate of diffusion. Neighbours lie within 0.45 Å of the sum of the two covalent radii. Charges and volumes are Bader's, and are null where the program warned of unstable basins at or beside the guest, and for Be, whose charges proved erratic. Moments are Hirshfeld's, and in a host that is otherwise no magnet a small one on the cell alone may be an artefact. atoms_near lists those within 3.6 Å of the guest, by their x, y and z from it in Å. band is at the one k-point, and gives each image's distance of the guest from its start in Å, and its energy in eV. Of the other bands, an unfinished one was usually stopped as too high, so its top is no saddle, and one to no well ends under 0.05 eV below its top. band's_warnings are the program's own codes. estimated_change_at_a_relaxed_volume_eV comes from the pressures and the bulk modulus, and isn't included in any value.", "lab_check": "This sort of host hasn't been checked. In metallic glasses, changes between guests in the main method's mean activation over the host's own atom missed those in measured activation energies of diffusion by 105% of their size.", "known_errors": "Sites differ, and one guest's barriers in one host scatter by a median 60% of their mean. A missed path leaves a barrier too high. Twice as many bowed paths from another seed moved 48 barriers by a mean of 0.000 eV (0.0% of their mean size). Going from the one k-point to the mesh moved 1309 barriers of voids and vacancies by a mean of 0.05 eV (5% of their mean size), and a 3×3×3 mesh then moved 16 voids' barriers by a mean of 0.02 eV (1% of their mean size). VASP's r²SCAN, on the same structures, differed from 23 barriers by a mean of 0.005 eV (0.5% of their mean size). The test of a top's order left 13 voids' barriers unchanged, 12 of them in metallic glasses. Three more, in trial cells of nitrides, gave no comparison, as the repeat found a lower start. No larger cell was tried.", "the_host": {"cells": "3 periodic cells with no surface, chosen from four or five for a low energy and no strong Bragg peak, though so small a cell can be partly ordered or demixed. Learned potentials quenched them from the melt (NEP89, under 1 GPa, at about 100 K/ps; PET-MAD-S 1.6 at about 200 K/ps), with springs to keep hot anions from pairing. The learned PET-MAD-S 1.6 annealed each briefly and kept whichever of 500 or more local disturbances, swaps of unlike atoms among them, lowered it, and r²SCAN relaxed it to about zero stress. Such a glass can still settle further, and a deposited film can be more porous, less pure or crystalline.", "atoms_in_a_cell": {"N": 56, "Nb": 56}, "in_r²SCAN_without_spin": {"density_g_cm3": 7.47, "one_cell's_rough_bulk_modulus_GPa": 240, "states_at_the_Fermi_level_per_eV_and_atom": 0.36, "mean_Bader_charges_e": {"N": -1.64, "Nb": 1.64}}}, "over_the_hops": {"on_Nb_sites": {"substitution_energy_eV": {"count": 4, "mean": {"r²SCAN": 2.3, "PBEsol": 2.52, "RPBE": 2.2}, "r²SCAN's_range": [1.6, 2.86], "r²SCAN's_standard_error": 0.26, "methods'_agreement_beyond_0.05_eV": {"on_each_member's_sign": {"agree": 4, "disagree": 0}, "on_each_pair's_order": {"agree": 5, "disagree": 0, "too_close_to_tell": 1}}}, "binding_to_the_vacancy_eV": {"count": 1, "mean": {"r²SCAN": 0.1, "PBEsol": 0.04, "RPBE": 0.02}, "methods'_agreement_beyond_0.05_eV": {"on_each_member's_sign": {"agree": 0, "disagree": 0, "too_close_to_tell": 1}}}, "barrier_eV": {"count": 1, "mean": {"r²SCAN": 0.14, "PBEsol": 0.12, "RPBE": 0.13}, "methods'_agreement_beyond_0.05_eV": {"on_each_member's_sign": {"agree": 1, "disagree": 0}}}, "activation_over_the_host's_own_atom_eV": {"count": 1, "mean": {"r²SCAN": -1.96, "PBEsol": -2.02, "RPBE": -1.97}, "methods'_agreement_beyond_0.05_eV": {"on_each_member's_sign": {"agree": 1, "disagree": 0}}}}}, "hops": [{"hop": 1, "cell": 1, "between_sites_of": "Nb", "barrier_eV": {"r²SCAN": 0.14, "PBEsol": 0.12, "RPBE": 0.13}, "end_over_start_eV": {"r²SCAN": -0.2, "PBEsol": -0.1, "RPBE": -0.08}, "substitution_energy_eV": {"r²SCAN": 2.86, "PBEsol": 2.93, "RPBE": 2.71}, "binding_to_the_vacancy_eV": {"r²SCAN": 0.1, "PBEsol": 0.04, "RPBE": 0.02}, "activation_over_the_host's_own_atom_eV": {"r²SCAN": -1.96, "PBEsol": -2.02, "RPBE": -1.97}, "barrier_of_the_host's_own_atom_eV": {"r²SCAN": 2.01, "PBEsol": 2.09, "RPBE": 2.08}, "vacancy's_formation_energy_with_no_guest_eV": {"r²SCAN": 2.14, "PBEsol": 2.45, "RPBE": 1.7}, "log10_of_the_hop's_rate_per_s": {"100 °C": {"r²SCAN": 11.0, "PBEsol": 11.3, "RPBE": 11.1, "spread": 0.3}, "400 °C": {"r²SCAN": 12.1, "PBEsol": 12.3, "RPBE": 12.1, "spread": 0.2}}, "in_r²SCAN": {"with_no_vacancy": {"distance_from_the_site_Å": 0.2, "neighbours": {"N": {"count": 3, "shortest_Å": 2.16, "mean_Å": 2.19}, "Nb": {"count": 10, "shortest_Å": 2.81, "mean_Å": 3.03}}, "charge_e": 0.75, "volume_Å³": 10.6, "moment_μB": 0.0}, "at_the_start": {"neighbours": {"N": {"count": 4, "shortest_Å": 2.02, "mean_Å": 2.17}, "Nb": {"count": 8, "shortest_Å": 2.99, "mean_Å": 3.08}}, "charge_e": 1.01, "volume_Å³": 10.9, "moment_μB": 0.0, "atoms_near": "N 0.99 0.94 1.49; N 0.68 -1.86 -0.75; N -0.54 1.97 -0.75; N -0.91 -1.09 1.89; N -0.96 -0.29 -2.38; Nb -0.63 0.85 2.79; Nb -2.30 1.91 0.53; Nb -2.79 -0.90 0.86; Nb -0.34 -2.88 0.96; Nb -1.46 -2.17 -1.65; Nb 0.88 2.90 0.66; Nb 1.08 -0.94 -2.81; Nb 0.89 1.92 -2.38; N -3.34 0.44 -0.80; N 2.58 0.38 -2.29; Nb 2.48 -2.45 0.04; Nb -2.08 1.65 -2.33; N 2.39 2.51 -0.72"}, "at_the_top": {"neighbours": {"N": {"count": 2, "shortest_Å": 1.93, "mean_Å": 2.06}, "Nb": {"count": 4, "shortest_Å": 2.81, "mean_Å": 2.9}}, "charge_e": 0.97, "volume_Å³": 11.9, "moment_μB": 0.0, "atoms_near": "N -0.33 0.82 1.71; N -0.65 -2.03 -0.53; N 1.24 0.25 -2.01; N 1.03 2.38 -0.49; Nb -0.31 -1.04 -2.59; N -1.91 1.99 -0.54; N 2.56 -1.16 0.14; Nb 1.16 -2.64 0.30; Nb -0.49 1.86 -2.17; Nb -0.50 2.80 0.90; N -2.35 -0.45 -2.15; N -2.33 -1.15 2.05; N 2.71 1.03 1.71; Nb -1.69 -2.91 1.19"}, "moving_most_across_the_top": "the guest", "at_the_end": {"neighbours": {"N": {"count": 4, "shortest_Å": 2.01, "mean_Å": 2.09}, "Nb": {"count": 7, "shortest_Å": 2.93, "mean_Å": 3.13}}, "charge_e": 1.14, "volume_Å³": 10.4, "moment_μB": 0.0}, "jump_Å": 2.32, "neighbours_left_behind": 8, "other_atoms_that_moved_over_1_Å": [], "band": [[0.0, 0.0], [0.3, 0.02], [0.5, 0.04], [0.8, 0.09], [1.2, 0.16], [1.4, 0.18], [1.5, 0.17], [1.8, 0.05], [2.0, -0.03], [2.2, -0.11], [2.3, -0.13]], "moved_with_spin": false, "rise_in_the_cell's_pressure_from_start_to_top_GPa": -0.16, "estimated_change_at_a_relaxed_volume_eV": {"barrier": -0.01}}}, {"hop": 2, "cell": 1, "between_sites_of": "Nb", "no_barrier": "From both sites the guest relaxed to within 1 Å of one place, so it makes no hop between them.", "no_binding": "The guest's places with and without the vacancy are 1.3 Å apart, so the difference between two sites might count as binding.", "doubts": ["At the start, the guest lies over 1 Å from its place in the hop of the host's own atom."], "substitution_energy_eV": {"r²SCAN": 2.32, "PBEsol": 2.53, "RPBE": 2.26}, "barrier_of_the_host's_own_atom_eV": {"r²SCAN": 0.76, "PBEsol": 0.9, "RPBE": 0.91}, "vacancy's_formation_energy_with_no_guest_eV": {"r²SCAN": 1.62, "PBEsol": 2.1, "RPBE": 1.29}, "in_r²SCAN": {"with_no_vacancy": {"distance_from_the_site_Å": 0.1, "neighbours": {"N": {"count": 4, "shortest_Å": 2.06, "mean_Å": 2.21}, "Nb": {"count": 10, "shortest_Å": 2.77, "mean_Å": 3.02}}, "charge_e": 0.74, "volume_Å³": 10.8, "moment_μB": 0.0}, "at_the_start": {"neighbours": {"N": {"count": 4, "shortest_Å": 1.97, "mean_Å": 2.05}, "Nb": {"count": 5, "shortest_Å": 2.68, "mean_Å": 2.91}}, "charge_e": 1.04, "volume_Å³": 10.4, "moment_μB": 0.0, "atoms_near": "N -0.35 -1.05 -1.63; N -1.01 -1.26 1.21; N -0.79 1.70 0.90; N 1.64 1.21 -0.54; Nb -0.48 0.28 2.62; Nb 1.13 0.45 -2.50; Nb 2.24 1.14 1.61; Nb -1.82 -2.40 -0.49; N -0.36 1.93 -2.35; Nb 0.25 2.97 -0.68; N 2.90 -0.83 0.94; N 2.41 -1.42 -1.72; N -3.19 -0.81 -0.38; Nb -2.78 1.84 1.27"}}}, {"hop": 3, "cell": 2, "between_sites_of": "Nb", "no_barrier": "From both sites the guest relaxed to within 1 Å of one place, so it makes no hop between them.", "no_binding": "The guest's places with and without the vacancy are 1.1 Å apart, so the difference between two sites might count as binding.", "substitution_energy_eV": {"r²SCAN": 2.43, "PBEsol": 2.61, "RPBE": 2.27}, "barrier_of_the_host's_own_atom_eV": {"r²SCAN": 2.43, "PBEsol": 2.58, "RPBE": 2.27}, "vacancy's_formation_energy_with_no_guest_eV": {"r²SCAN": 0.37, "PBEsol": 0.47, "RPBE": -0.12}, "in_r²SCAN": {"with_no_vacancy": {"distance_from_the_site_Å": 0.4, "neighbours": {"N": {"count": 4, "shortest_Å": 2.07, "mean_Å": 2.17}, "Nb": {"count": 7, "shortest_Å": 2.85, "mean_Å": 3.11}}, "charge_e": 1.1, "volume_Å³": 9.9, "moment_μB": 0.0}, "at_the_start": {"neighbours": {"N": {"count": 3, "shortest_Å": 2.02, "mean_Å": 2.1}, "Nb": {"count": 6, "shortest_Å": 2.98, "mean_Å": 3.12}}, "charge_e": 1.02, "volume_Å³": 12.3, "moment_μB": 0.0, "atoms_near": "N 1.77 0.72 -0.64; N -1.26 0.60 1.49; N -1.61 -1.43 -0.62; N 1.76 -0.34 2.21; N 1.04 -2.66 0.02; Nb -2.97 0.18 0.11; N -2.12 1.48 -1.50; Nb -1.71 -0.31 -2.45; Nb 1.04 0.61 -2.75; Nb 2.70 1.28 1.15; Nb -0.45 -2.96 -1.28; Nb 0.35 1.10 3.04; N -0.84 -2.36 2.26"}}}, {"hop": 4, "cell": 3, "between_sites_of": "Nb", "no_barrier": "From both sites the guest relaxed to within 1 Å of one place, so it makes no hop between them.", "no_binding": "The guest's places with and without the vacancy are 2.6 Å apart, so the difference between two sites would count as binding.", "doubts": ["At the start, the guest lies over 1 Å from its place in the hop of the host's own atom."], "substitution_energy_eV": {"r²SCAN": 1.6, "PBEsol": 2.0, "RPBE": 1.56}, "barrier_of_the_host's_own_atom_eV": {"r²SCAN": 0.47, "PBEsol": 0.57, "RPBE": 0.51}, "vacancy's_formation_energy_with_no_guest_eV": {"r²SCAN": 1.53, "PBEsol": 1.88, "RPBE": 1.11}, "in_r²SCAN": {"with_no_vacancy": {"distance_from_the_site_Å": 0.4, "neighbours": {"N": {"count": 3, "shortest_Å": 2.11, "mean_Å": 2.22}, "Nb": {"count": 7, "shortest_Å": 2.72, "mean_Å": 2.87}}, "charge_e": 0.26, "volume_Å³": 13.8, "moment_μB": 0.0}, "at_the_start": {"neighbours": {"N": {"count": 3, "shortest_Å": 1.96, "mean_Å": 2.08}, "Nb": {"count": 5, "shortest_Å": 2.74, "mean_Å": 3.04}}, "charge_e": 0.71, "volume_Å³": 13.2, "moment_μB": 0.0, "atoms_near": "N -1.26 -0.11 -1.50; N -0.58 -1.46 1.39; N 0.07 1.97 0.96; Nb 2.05 1.73 0.60; N 2.15 -1.90 -0.02; Nb -1.02 -0.16 2.81; Nb 0.00 1.51 -2.59; Nb 0.93 -2.29 -1.98; Nb -0.95 3.14 -0.34; Nb 1.14 -2.61 1.78; N -2.38 1.19 2.12; Nb -2.13 -1.75 -2.22; N 1.49 -0.06 -3.23"}}}], "run_times": ["r²SCAN relaxations and elastic bands in our DFT code, for a hop into a vacancy, 3 runs (111 atoms): 34 to 56 s each on one H200.", "searches for lower electronic states, and single points in r²SCAN, PBEsol and RPBE, in our DFT code, 7 runs (111 to 112 atoms): 28 to 86 s each on one H200.", "a search for paths on the learned potential PET-MAD-S 1.6, 4 runs (111 atoms): 325 to 529 s each on 4 vCPUs (AMD EPYC, Intel Xeon).", "r²SCAN relaxations and elastic bands in our DFT code, for a hop into a vacancy, 5 runs (111 atoms): 16 to 35 s each on one H100.", "searches for lower electronic states, and single points in r²SCAN, PBEsol and RPBE, in our DFT code, 8 runs (111 to 112 atoms): 29 to 81 s each on one H100.", "r²SCAN relaxations in our DFT code, of a guest on the host's site, 4 runs (112 atoms): 100 to 190 s each on 8 vCPUs (AMD EPYC, AMD EPYC 9755, Intel Xeon).", "r²SCAN relaxation of an element's crystal in our DFT code, 2 runs (1 to 2 atoms): 9 s each on 8 vCPUs (AMD EPYC).", "PBEsol relaxation of an element's crystal in our DFT code, 2 runs (1 to 2 atoms): 6 to 7 s each on 8 vCPUs (AMD EPYC).", "RPBE relaxation of an element's crystal in our DFT code, 2 runs (1 to 2 atoms): 6 to 7 s each on 8 vCPUs (AMD EPYC)."]}